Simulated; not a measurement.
{"formula": "KC2O4N5·2H2O", "space_group": "P1", "property": "band gap", "method": {"name": "HSE06, without phonons or spin–orbit coupling, but for the values that name the coupling", "program": "dft", "known_error": "In our tests on 150 semiconductors to which it gave 1 to 4 eV, HSE06 missed the measured gap by 0.3 eV on average, and was up to about 1 eV too narrow in ionic ones."}, "notes": ["HSE06's band edges were sought on its k-mesh, at points where the ground state's bands lie at or near their edges, and where its own levels pointed to a narrower gap. So a place that symmetry doesn't fix is usually taken from those bands, and is only rough.", "Coordinates of k are in the reciprocal axes of the conventional cell."], "structure": {"cell": {"a": 4.475, "b": 6.217, "c": 7.6, "alpha": 94.8, "beta": 91.28, "gamma": 109.81}, "sites": [["K", "1a", 0.0115, 0.001, -0.0052], ["C", "1a", 0.2289, 0.4633, 0.5825], ["C", "1a", 0.3474, 0.2075, 0.4546], ["O", "1a", 0.0223, 0.7379, 0.6755], ["O", "1a", 0.3469, 0.6608, 0.8569], ["O", "1a", 0.4399, 0.9403, 0.2613], ["O", "1a", 0.6482, 0.2554, 0.9384], ["O", "1a", 0.6278, 0.981, 0.5328], ["O", "1a", 0.7825, 0.6288, 0.1847], ["N", "1a", 0.1016, 0.4383, 0.4171], ["N", "1a", 0.1804, 0.2698, 0.3326], ["N", "1a", 0.1977, 0.6321, 0.7145], ["N", "1a", 0.3865, 0.323, 0.6139], ["N", "1a", 0.4805, 0.0309, 0.4144], ["H", "1a", 0.5791, 0.2913, 0.8253], ["H", "1a", 0.6236, 0.6829, 0.2381], ["H", "1a", 0.6792, 0.3919, 0.021], ["H", "1a", 0.8896, 0.5809, 0.2802]], "relaxed_in": "r²SCAN+rVV10", "starting_structure": "a calculated one from the Materials Cloud three-dimensional crystals database, as copied in the data set Massive Atomic Diversity"}, "values": {"band_gap_eV": 3.82, "gap_type": "indirect", "valence_top_at": "zone-boundary point k = (0.5, 0, 0)", "conduction_bottom_at": "near k = (0.22, 0.06, −0.08)", "least_direct_gap_eV": 3.86, "least_direct_gap_at": "zone-boundary point k = (0.5, 0, 0)", "band_gap_with_spin_orbit_eV": 3.82}, "ground_state": {"method": "r²SCAN+rVV10", "program": "dft", "energy_above_hull_meV_per_atom": 482, "band_gap_eV": 2.93, "magnetic_order": "none"}, "notes_on_the_results": {"notes": ["Spin–orbit coupling doesn't change the gap in r²SCAN on this structure, and so is taken not to change HSE06's."]}, "run_times": {"this_property": ["HSE06 single point with band energies (18 atoms, 60 k-points, bands at 10 k-points): 23 s on 16 vCPUs (AMD EPYC).", "r²SCAN single point (18 atoms, 60 k-points): 15 s on 4 vCPUs (AMD EPYC).", "r²SCAN single point (18 atoms, 216 k-points): 22 s on 16 vCPUs (Intel Xeon).", "r²SCAN single point with band energies, 2 runs (18 atoms, 60 k-points): 7 s (bands at 52 k-points) and 12 s (bands at 180 k-points) on 16 vCPUs.", "r²SCAN+SOC single point with band energies (18 atoms, 60 k-points, with a search for the band edges over many further k-points): 29 s on 16 vCPUs (AMD EPYC).", "Together these used 26 vCPU-minutes.", "Of these, the runs added for a study of the band edges with spin–orbit coupling (methods run: r²SCAN, r²SCAN+SOC) used 20 vCPU-minutes.", "A calculation may also rest on runs that weren't added for it."]}}